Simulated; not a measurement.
{"formula": "Zr5Pb3Te", "space_group": "P6_3/mcm", "property": "Bader charges", "method": {"name": "r²SCAN, with Bader's analysis of the density", "program": "our DFT code", "known_error": "In our tests on over 100 crystals, our DFT code's and VASP's mean charges of an element differed by 0.01 e in the median, and by about 0.3 e at most, in perchlorates, where our DFT code's match a calculation with all the electrons."}, "notes": ["Sites are numbered by element in the order of the structure's list, and are given only where an element's atoms differ by 0.05 e or more.", "A Bader charge is not an oxidation state: in a salt it's usually smaller, and in an alloy it also counts how the atoms share the space.", "Our own script averages the atoms' charges, and gives any maximum of the density on a bond between two like atoms of a non-metal or metalloid to those atoms.", "Electrons between the atoms, as in an electride, count as an atom's unless the density has a maximum there.", "The values leave out spin–orbit coupling."], "values": {"mean_charges_e": {"Zr": 1.12, "Pb": -1.49, "Te": -1.13}, "charges_of_unlike_sites_e": {"Zr1": 0.97, "Zr2": 1.22}, "mean_basin_volumes_Å3": {"Zr": 17.9, "Pb": 31.2, "Te": 26.8}}, "structure": {"cell": {"a": 8.842, "c": 6.193}, "sites": [["Zr", "4d", "1/3", "2/3", 0], ["Zr", "6g", 0.2765, 0, 0.25], ["Pb", "6g", 0.6105, 0, 0.25], ["Te", "2b", 0, 0, 0]], "relaxed_in": "r²SCAN", "starting_structure": "a calculated one from the Materials Project"}, "ground_state": {"method": "r²SCAN", "program": "our DFT code", "energy_above_hull_meV_per_atom": 35, "magnetic_order": "none"}, "run_times": {"this_property": ["Our DFT code, r²SCAN single point with Bader charges (18 atoms, 288 k-points): 19 s on 16 vCPUs (AMD EPYC)."]}}